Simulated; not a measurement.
{"formula": "C4H18N2O9P2", "space_group": "P-1", "property": "Bader charges", "method": {"name": "r²SCAN+rVV10, with Bader's analysis of the density", "program": "our DFT code", "known_error": "In our tests on over 100 crystals, our DFT code's and VASP's mean charges of an element differed by 0.01 e in the median, and by about 0.3 e at most, in perchlorates, where our DFT code's match a calculation with all the electrons."}, "notes": ["Sites are numbered by element in the order of the structure's list, and are given only where an element's atoms differ by 0.05 e or more.", "A Bader charge is not an oxidation state: in a salt it's usually smaller, and in an alloy it also counts how the atoms share the space.", "Our own script averages the atoms' charges, and gives any maximum of the density on a bond between two like atoms of a non-metal or metalloid to those atoms.", "The remaining notes are on the crystal's structure and ground state.", "In a crystal of molecules, the gap in r²SCAN+rVV10 was typically 35 to 45% narrower than by G₀W₀ in our tests."], "values": {"mean_charges_e": {"C": 0.41, "H": 0.34, "P": 3.86, "O": -1.46, "N": -1.17}, "charges_of_unlike_sites_e": {"C1": 0.3, "C2": 0.53, "C3": 0.31, "C4": 0.52, "H1": 0.04, "H2": 0.07, "H3": 0.1, "H4": 0.03, "H5": 0.07, "H6": 0.05, "H7": 0.03, "H8": 0.04, "H9": 0.66, "H10": 0.53, "H11": 0.64, "H12": 0.51, "H13": 0.51, "H14": 0.67, "H15": 0.5, "H16": 0.64, "H17": 0.52, "H18": 0.49, "O1": -1.47, "O2": -1.54, "O3": -1.2, "O4": -1.53, "O5": -1.2, "O6": -1.53, "O7": -1.49, "O8": -1.54, "O9": -1.61}, "mean_basin_volumes_Å3": {"C": 7.7, "H": 4.0, "P": 2.9, "O": 16.6, "N": 12.7}}, "structure": {"cell": {"a": 7.967, "b": 8.691, "c": 8.86, "alpha": 93.07, "beta": 93.03, "gamma": 108.99}, "sites": [["C", "2i", 0.1175, 0.2183, 0.0445], ["C", "2i", 0.132, 0.3846, 0.1145], ["C", "2i", 0.1565, 0.2025, 0.5732], ["C", "2i", 0.1769, 0.3657, 0.6535], ["H", "2i", 0, 0.3816, 0.1464], ["H", "2i", 0.0191, 0.1822, 0.9476], ["H", "2i", 0.0289, 0.1555, 0.5075], ["H", "2i", 0.0629, 0.352, 0.7222], ["H", "2i", 0.0788, 0.127, 0.1273], ["H", "2i", 0.1647, 0.1142, 0.6539], ["H", "2i", 0.1776, 0.4772, 0.0327], ["H", "2i", 0.1757, 0.4545, 0.5705], ["H", "2i", 0.23, 0.7482, 0.5279], ["H", "2i", 0.2779, 0.1084, 0.404], ["H", "2i", 0.2827, 0.5338, 0.2838], ["H", "2i", 0.2845, 0.1038, 0.9472], ["H", "2i", 0.2944, 0.3009, 0.3882], ["H", "2i", 0.3236, 0.8308, 0.028], ["H", "2i", 0.3341, 0.301, 0.9116], ["H", "2i", 0.3862, 0.5382, 0.7545], ["H", "2i", 0.388, 0.2457, 0.0839], ["H", "2i", 0.4233, 0.2546, 0.5237], ["P", "2i", 0.3469, 0.853, 0.2777], ["P", "2i", 0.3438, 0.8542, 0.7483], ["O", "2i", 0.1843, 0.7785, 0.6263], ["O", "2i", 0.2141, 0.9406, 0.2782], ["O", "2i", 0.2565, 0.4206, 0.2427], ["O", "2i", 0.2732, 0.9053, 0.8902], ["O", "2i", 0.3409, 0.418, 0.7444], ["O", "2i", 0.3285, 0.721, 0.3868], ["O", "2i", 0.3613, 0.7764, 0.1171], ["O", "2i", 0.4551, 0.7458, 0.7663], ["O", "2i", 0.456, 0.018, 0.6727], ["N", "2i", 0.2923, 0.2186, 0.9933], ["N", "2i", 0.2988, 0.2187, 0.4677]], "relaxed_in": "r²SCAN+rVV10", "starting_structure": "a measured one from the Crystallography Open Database"}, "ground_state": {"method": "r²SCAN+rVV10", "program": "our DFT code", "energy_above_hull_meV_per_atom": 83, "magnetic_order": "none"}, "notes_on_the_results": {"notes": ["The remaining notes are on the crystal's structure and ground state.", "Its volume ends 5% smaller than in the measured structure from which it began. The calculation leaves out thermal and zero-point expansion."]}, "run_times": {"this_property": ["Our DFT code, r²SCAN+rVV10 single point with Bader charges (70 atoms, 72 k-points): 62 s on 16 vCPUs (Intel Xeon)."]}}